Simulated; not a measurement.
{"material": "amorphous Sn₄₄In₂₁Ga₁₈Al₁₇ oxide", "family": "amorphous oxide semiconductors", "design": {"base": "Sn", "second": "In", "second_percent": 21, "third": "Al", "third_percent": 17, "fourth": "Ga", "fourth_percent": 18}, "nominal_atomic_percent": {"Al": 6.25, "Ga": 6.62, "In": 7.72, "O": 63.24, "Sn": 16.18}, "method": "One cell of this glass, which learned potentials quenched from the melt and DFT then relaxed. One cell's values scatter about the glass's. Springs kept the hot anions from pairing. So fast a quench leaves more disorder than a real glass has, and the composition may really crystallise or unmix. VASP then calculated the cells in r²SCAN+rVV10 at one k-point, without spin. A cell counts as relaxed if no force is over 0.15 eV/Å. A learned potential proposes how the ions follow a strain or a field, and directions in which it slides are pinned. That can leave one cell's modulus a fifth too high. The moduli are Voigt's averages, an upper bound. Neighbours are counted within 1.32 times the cation's usual distance to its three nearest anions, and their means are over the cations. The mean bond length averages each kind of bond's median. The formation energy is from the elements' crystals and molecules, whose runs had their own cutoff and k-meshes, with no correction. The electrons' responses are plain r²SCAN's. ε∞ is from our DFT code, by perturbation theory on a 3×3×3 mesh, with the cells as VASP had relaxed them. The ions' part of κ is VASP's, with Born charges from a finite field at one k-point. The spectrum is VASP's, of independent electrons on a 3×3×3 mesh, with the empty bands raised by HSE06's shift. Tauc's line is fitted where α is 30,000 to 200,000 per cm, and no gap is given where it ends well below the cells' lowest transitions. The index is at 633 nm, from our DFT code's ε∞, with that spectrum's dispersion.", "check_against_measurements": {"summary": "Against measurements on dense films and bulk glasses of oxides and oxynitrides, this method's mean error, and its root-mean-square error in a change, were: density 1% low and 5% (45 cases); Young's modulus 18% low and 21% (29 cases); index 1% high and 3% (34 cases); dielectric constant κ 3% low and 37% (76 cases); Tauc gap 13% low and 23% (31 cases, and 1 with no value). Over amorphous materials of all sorts, they were 1% high and 2% for 50 bond lengths, and 1% high and 13% for 53 coordination numbers. No formation energy or thermal conductivity was compared. Those cases had ε∞ from VASP's finite field at one k-point, so the index and κ with our DFT code's ε∞ haven't been compared with measurements.", "properties": {"density": {"bar": "met", "least_change_taken_as_resolved": "12%"}, "Young's modulus": {"bar": "missed, with an error in a change of 21% (23% among films), against a bar of 11% and 64% for predicting no change", "least_change_taken_as_resolved": "26%"}, "refractive index": {"bar": "missed, with an error in a change of 4.1% among films, against a bar of 3.5% and 19% for predicting no change", "least_change_taken_as_resolved": "7%"}, "dielectric constant κ": {"bar": "missed, with an error in a change of 37% (45% among films), against a bar of 15% and 90% for predicting no change", "least_change_taken_as_resolved": "57%"}, "mean bond length": {"bar": "missed, with an error in a change of 2.7% among films, against a bar of 2% and 22% for predicting no change", "least_change_taken_as_resolved": "4%"}, "mean coordination number": {"bar": "missed, with an error in a change of 13% (15% among films), against a bar of 10% and 69% for predicting no change", "least_change_taken_as_resolved": "17%"}}}, "atoms_in_the_cell": {"Al": 7, "Ga": 7, "In": 8, "O": 65, "Sn": 16}, "density_g_per_cm3": 5.818, "youngs_modulus_gpa": 132.194, "mean_coordination": 5.237, "mean_bond_length_angstrom": 2.007, "formation_energy_ev_per_atom": -2.036, "static_dielectric_constant": 13.069, "refractive_index": 2.011, "bulk_modulus_gpa": 111.972, "shear_modulus_gpa": 50.718, "electronic_dielectric_constant": 3.889, "hse06_gap_between_levels_at_gamma_ev": 2.697, "failures": [], "structure_from_the_learned_potential": {"cubic_cell_side_angstrom": 10.908, "positions_angstrom": {"Al": [[0.222, 4.148, 2.835], [9.977, 8.476, 10.489], [4.289, 3.273, 9.693], [7.077, 6.302, 3.638], [10.267, 3.606, 8.226], [5.338, 1.142, 3.254], [3.404, 6.275, 5.755]], "Ga": [[6.699, 3.529, 4.702], [5.811, 10.056, 5.785], [4.641, 1.731, 6.488], [7.322, 7.211, 0.748], [0.19, 1.661, 0.574], [7.606, 2.437, 9.883], [9.341, 5.074, 5.465]], "In": [[8.185, 1.588, 6.525], [2.284, 9.818, 5.887], [6.929, 7.443, 6.712], [5.597, 4.767, 7.649], [0.782, 10.063, 2.449], [7.546, 9.298, 3.289], [9.521, 9.19, 5.997], [3.064, 3.222, 3.931]], "O": [[3.191, 9.875, 2.356], [3.098, 4.496, 5.629], [4.051, 1.471, 4.714], [5.397, 0.539, 1.418], [9.445, 1.107, 4.856], [9.576, 4.508, 9.782], [6.29, 0.845, 6.349], [9.874, 5.101, 7.249], [7.86, 6.201, 5.188], [3.788, 4.851, 8.852], [6.161, 5.816, 0.624], [0.558, 8.555, 6.225], [3.257, 10.161, 9.937], [6.895, 2.004, 3.682], [0.439, 3.032, 6.789], [6.091, 7.708, 3.632], [3.986, 0.126, 7.514], [1.164, 7.979, 3.084], [9.411, 3.612, 2.943], [8.764, 9.785, 10.219], [9.326, 1.423, 10.671], [8.849, 2.459, 8.319], [6.298, 4.759, 3.357], [1.403, 0.514, 6.931], [4.604, 2.717, 2.584], [2.203, 6.103, 0.209], [8.282, 3.541, 5.611], [10.524, 5.615, 4.165], [2.047, 4.675, 2.848], [10.502, 0.939, 2.213], [9.385, 10.894, 7.244], [3.315, 6.963, 4.145], [5.02, 6.409, 6.439], [5.713, 10.358, 3.797], [5.993, 3.289, 9.154], [2.007, 6.247, 7.035], [5.983, 9.152, 7.49], [3.477, 1.804, 10.23], [4.147, 9.184, 5.329], [1.17, 10.766, 4.406], [6.767, 8.899, 1.189], [0.665, 1.273, 9.49], [8.987, 7.784, 7.502], [8.698, 7.187, 10.479], [7.34, 2.853, 0.81], [0.053, 6.791, 9.485], [6.794, 0.754, 9.705], [3.372, 2.586, 7.751], [1.01, 4.037, 9.011], [0.054, 5.779, 1.668], [0.126, 9.299, 9.231], [10.424, 8.64, 1.258], [7.096, 5.986, 8.249], [1.002, 2.797, 3.998], [0.565, 3.401, 1.012], [4.003, 7.248, 1.656], [4.957, 7.659, 9.703], [8.019, 0.107, 2.196], [7.464, 9.193, 5.457], [1.629, 0.47, 0.977], [8.225, 6.779, 2.381], [2.712, 8.683, 7.72], [4.272, 4.192, 0.348], [9.536, 8.847, 3.882], [5.545, 3.387, 6.111]], "Sn": [[4.395, 9.195, 8.6], [2.265, 6.521, 2.319], [3.559, 0.246, 0.755], [9.877, 0.181, 9.136], [10.179, 7.244, 2.837], [8.85, 1.769, 2.942], [0.478, 5.026, 10.721], [4.355, 8.604, 3.356], [2.155, 4.231, 7.392], [0.461, 1.493, 5.379], [0.968, 7.8, 8.002], [7.269, 10.696, 0.398], [8.989, 6.184, 8.745], [5.88, 3.917, 1.522], [4.214, 6.193, 10.742], [2.462, 0.886, 8.667]]}}, "structure_relaxed_by_dft": {"cubic_cell_side_angstrom": 10.898, "positions_angstrom": {"Al": [[0.218, 4.152, 2.83], [9.979, 8.453, 10.466], [4.273, 3.262, 9.674], [7.072, 6.291, 3.631], [10.257, 3.6, 8.226], [5.329, 1.134, 3.254], [3.398, 6.272, 5.754]], "Ga": [[6.69, 3.528, 4.701], [5.809, 10.046, 5.782], [4.634, 1.727, 6.494], [7.31, 7.196, 0.741], [0.187, 1.66, 0.567], [7.6, 2.435, 9.87], [9.35, 5.064, 5.455]], "In": [[8.172, 1.594, 6.52], [2.283, 9.813, 5.87], [6.928, 7.436, 6.697], [5.588, 4.768, 7.648], [0.768, 10.051, 2.447], [7.543, 9.285, 3.279], [9.519, 9.2, 5.978], [3.06, 3.22, 3.932]], "O": [[3.192, 9.865, 2.356], [3.085, 4.492, 5.629], [4.044, 1.461, 4.712], [5.392, 0.544, 1.417], [9.422, 1.104, 4.845], [9.567, 4.505, 9.775], [6.288, 0.842, 6.35], [9.889, 5.103, 7.245], [7.861, 6.194, 5.177], [3.782, 4.858, 8.854], [6.152, 5.79, 0.622], [0.561, 8.554, 6.209], [3.276, 10.14, 9.95], [6.886, 1.995, 3.684], [0.434, 3.028, 6.788], [6.088, 7.698, 3.632], [3.996, 0.13, 7.522], [1.171, 7.978, 3.082], [9.396, 3.618, 2.963], [8.757, 9.765, 10.205], [9.306, 1.419, 10.652], [8.831, 2.474, 8.311], [6.292, 4.752, 3.342], [1.416, 0.522, 6.922], [4.593, 2.707, 2.583], [2.195, 6.11, 0.209], [8.275, 3.54, 5.621], [10.533, 5.619, 4.156], [2.05, 4.673, 2.841], [10.486, 0.941, 2.213], [9.39, 0.004, 7.231], [3.312, 6.954, 4.145], [5.013, 6.408, 6.435], [5.71, 10.345, 3.791], [5.984, 3.281, 9.15], [2.003, 6.246, 7.034], [5.985, 9.131, 7.489], [3.464, 1.801, 10.235], [4.145, 9.168, 5.332], [1.161, 10.762, 4.396], [6.742, 8.887, 1.179], [0.662, 1.277, 9.476], [8.997, 7.778, 7.482], [8.687, 7.175, 10.461], [7.353, 2.848, 0.821], [0.052, 6.809, 9.491], [6.762, 0.745, 9.688], [3.366, 2.593, 7.771], [1.01, 4.031, 9.017], [0.036, 5.77, 1.666], [0.134, 9.3, 9.216], [10.419, 8.628, 1.248], [7.101, 5.973, 8.23], [0.996, 2.806, 4.001], [0.556, 3.402, 1.018], [4.016, 7.242, 1.65], [4.952, 7.631, 9.684], [8.003, 0.104, 2.184], [7.471, 9.189, 5.449], [1.62, 0.459, 0.972], [8.22, 6.784, 2.382], [2.71, 8.688, 7.728], [4.256, 4.173, 0.349], [9.546, 8.858, 3.864], [5.536, 3.385, 6.114]], "Sn": [[4.403, 9.185, 8.601], [2.277, 6.52, 2.325], [3.552, 0.252, 0.767], [9.875, 0.169, 9.128], [10.177, 7.244, 2.833], [8.831, 1.771, 2.926], [0.471, 5.03, 10.717], [4.355, 8.597, 3.357], [2.143, 4.229, 7.393], [0.448, 1.491, 5.372], [0.965, 7.799, 7.985], [7.258, 10.679, 0.387], [8.984, 6.18, 8.73], [5.87, 3.897, 1.514], [4.205, 6.174, 10.731], [2.464, 0.877, 8.668]]}}, "run_times": ["r²SCAN response to a field in our DFT code, 4 runs (98 to 103 atoms): 31 to 36 s each on one H100."]}